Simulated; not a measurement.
{"formula": "C10H20N2O3", "space_group": "P1", "property": "relaxed structure and formation energy", "method": {"name": "r²SCAN+rVV10", "program": "dft", "known_error": "On molecular and organic crystals with hydrogen in our tests, none with a Hubbard U, it put 14 formation energies 0.1 eV per atom below their measured enthalpies, and made volumes 5% too small, on average. Its competing phases and elements may have used any of our builds. Put on one zero, their energies agreed within 0.13 meV per atom in nine of ten, but about one magnetic run in fifty ended in another state."}, "notes": ["The hull is built from a list of measured and predicted phases of these elements, in the same method. Most of those were relaxed by a learned potential and then loosely by DFT, which in a few left the potential's cell as it was.", "The formation energy leaves out zero-point energy, which matters with so much hydrogen, and in our tests those of compounds rich in N–H bonds lay 0.06 to 0.19 eV per atom below their measured enthalpies.", "The cohesive energy is relative to free atoms, and not to free molecules.", "An organic compound can lie far above the hull and still keep, since its bonds change only over high barriers.", "The groups are judged by their atoms' distances, and leave out bonds to metals.", "A label such as C1 counts that element's sites, in the structure's order.", "The formation energy is relative to graphite, H₂ molecules, O₂ molecules and N₂ molecules.", "Our list of phases has no other structure of this formula, so none was compared.", "In a crystal of molecules, the gap in r²SCAN+rVV10 was typically 35 to 45% narrower than by G₀W₀ in our tests."], "caution": "Some of these results are doubtful; see the notes after them.", "structure": {"cell": {"a": 5.031, "b": 9.677, "c": 12.221, "alpha": 77.89, "beta": 83.01, "gamma": 89.89}, "sites": [["C", "1a", 0, 0, 0], ["C", "1a", 0.0669, 0.8418, 0.5535], ["C", "1a", 0.0453, 0.1072, 0.0698], ["C", "1a", 0.1921, 0.0618, 0.4157], ["C", "1a", 0.1979, 0.2955, 0.8978], ["C", "1a", 0.2061, 0.8364, 0.8893], ["C", "1a", 0.369, 0.1183, 0.489], ["C", "1a", 0.3486, 0.9919, 0.3285], ["C", "1a", 0.5209, 0.512, 0.3332], ["C", "1a", 0.5275, 0.678, 0.1418], ["C", "1a", 0.6684, 0.14, 0.7131], ["C", "1a", 0.6921, 0.5901, 0.7846], ["C", "1a", 0.6912, 0.5995, 0.2309], ["C", "1a", 0.7907, 0.5313, 0.5914], ["C", "1a", 0.849, 0.3781, 0.6347], ["C", "1a", 0.8044, 0.4125, 0.1262], ["C", "1a", 0.8677, 0.6235, 0.6717], ["C", "1a", 0.8724, 0.7037, 0.266], ["C", "1a", 1.0233, 0.18, 0.3599], ["C", "1a", 0.9985, 0.2573, 0.0038], ["H", "1a", 0.1477, 0.7297, 0.9371], ["H", "1a", 0.1513, 0.2541, 0.2956], ["H", "1a", 0.0613, 0.8707, 0.8301], ["H", "1a", 0.1683, 0.4027, 0.852], ["H", "1a", 0.1759, 0.2243, 0.8411], ["H", "1a", 0.2049, 0.3886, 0.0866], ["H", "1a", 0.2454, 0.1516, 0.5581], ["H", "1a", 0.2118, 0.9393, 0.2865], ["H", "1a", 0.2481, 0.1026, 0.0936], ["H", "1a", 0.4041, 0.8328, 0.8431], ["H", "1a", 0.4023, 0.2888, 0.9199], ["H", "1a", 0.4006, 0.9597, 0.9816], ["H", "1a", 0.4115, 0.5824, 0.381], ["H", "1a", 0.378, 0.4438, 0.3084], ["H", "1a", 0.513, 0.0414, 0.5214], ["H", "1a", 0.4784, 0.2119, 0.4386], ["H", "1a", 0.4374, 0.7686, 0.171], ["H", "1a", 0.3687, 0.6118, 0.1255], ["H", "1a", 0.4847, 0.915, 0.3677], ["H", "1a", 0.4635, 0.0731, 0.2647], ["H", "1a", 0.4511, 0.3239, 0.6528], ["H", "1a", 0.4723, 0.0878, 0.7264], ["H", "1a", 0.4827, 0.6118, 0.7732], ["H", "1a", 0.5801, 0.5466, 0.579], ["H", "1a", 0.6487, 0.4474, 0.3887], ["H", "1a", 0.6581, 0.7197, 0.0638], ["H", "1a", 0.6677, 0.8041, 0.5965], ["H", "1a", 0.7038, 0.4787, 0.8247], ["H", "1a", 0.7462, 0.1266, 0.7941], ["H", "1a", 0.7538, 0.6536, 0.8416], ["H", "1a", 0.7525, 0.7694, 0.3144], ["H", "1a", 0.8032, 0.0896, 0.6571], ["H", "1a", 0.9136, 0.5662, 0.5101], ["H", "1a", 0.7939, 0.2604, 0.9822], ["H", "1a", 0.8677, 0.1386, 0.3199], ["H", "1a", 0.9283, 0.2364, 0.4222], ["H", "1a", 1.0172, 0.648, 0.3177], ["H", "1a", 0.9816, 0.7717, 0.1916], ["H", "1a", 0.9019, 0.0834, 0.1462], ["H", "1a", 1.0773, 0.6054, 0.6837], ["O", "1a", 0.0815, 0.3395, 0.6447], ["O", "1a", 0.298, 0.802, 0.5567], ["O", "1a", 0.571, 0.3769, 0.1246], ["O", "1a", 0.7737, 0.9778, 0.9761], ["O", "1a", 0.8848, 0.5084, 0.1816], ["O", "1a", 0.9908, 0.9605, 0.4872], ["N", "1a", 0.2173, 0.935, 0.9629], ["N", "1a", 0.6384, 0.2882, 0.6635], ["N", "1a", 0.8502, 0.772, 0.6183], ["N", "1a", 1.0195, 0.3612, 0.0722]], "relaxed_in": "r²SCAN+rVV10", "before_relaxation": {"source": "a measured one from the Crystallography Open Database", "space_group": "P1", "cell": {"a": 5.104, "b": 9.469, "c": 13.78, "alpha": 80.14, "beta": 86.04, "gamma": 89.93}, "sites": [["C", "1a", 0, 0, 0], ["C", "1a", 0.0028, 0.8186, 0.5313], ["C", "1a", 0.0669, 0.1145, 0.0598], ["C", "1a", 0.1251, 0.0455, 0.422], ["C", "1a", 0.1488, 0.3167, 0.9169], ["C", "1a", 0.1615, 0.8111, 0.9136], ["C", "1a", 0.2821, 0.102, 0.4972], ["C", "1a", 0.2994, 0.9831, 0.3469], ["C", "1a", 0.489, 0.4943, 0.3075], ["C", "1a", 0.5102, 0.6854, 0.1562], ["C", "1a", 0.6143, 0.1053, 0.735], ["C", "1a", 0.6542, 0.6134, 0.7401], ["C", "1a", 0.6656, 0.5927, 0.2324], ["C", "1a", 0.7132, 0.4852, 0.5948], ["C", "1a", 0.7792, 0.3392, 0.6521], ["C", "1a", 0.7878, 0.4174, 0.1248], ["C", "1a", 0.81, 0.6065, 0.6426], ["C", "1a", 0.8345, 0.6844, 0.2839], ["C", "1a", 0.954, 0.1634, 0.3707], ["C", "1a", 0.9795, 0.2626, 0.0129], ["H", "1a", 0.0453, 0.7394, 0.9514], ["H", "1a", 0.0638, 0.2384, 0.3331], ["H", "1a", 0.086, 0.85, 0.8529], ["H", "1a", 0.0898, 0.4096, 0.8876], ["H", "1a", 0.1331, 0.2511, 0.8716], ["H", "1a", 0.152, 0.387, 0.0961], ["H", "1a", 0.1641, 0.1342, 0.546], ["H", "1a", 0.1923, 0.944, 0.3032], ["H", "1a", 0.2551, 0.1161, 0.0655], ["H", "1a", 0.3274, 0.7686, 0.8992], ["H", "1a", 0.3292, 0.3232, 0.9315], ["H", "1a", 0.3567, 0.9441, 0.9837], ["H", "1a", 0.376, 0.5507, 0.344], ["H", "1a", 0.3844, 0.4362, 0.2741], ["H", "1a", 0.3897, 0.0269, 0.5287], ["H", "1a", 0.3919, 0.1806, 0.4645], ["H", "1a", 0.3997, 0.7484, 0.1881], ["H", "1a", 0.4035, 0.6254, 0.125], ["H", "1a", 0.4048, 0.9087, 0.3805], ["H", "1a", 0.4117, 0.0572, 0.3095], ["H", "1a", 0.4233, 0.277, 0.6696], ["H", "1a", 0.4464, 0.0582, 0.7499], ["H", "1a", 0.4726, 0.6303, 0.7284], ["H", "1a", 0.5244, 0.4921, 0.5912], ["H", "1a", 0.5947, 0.4337, 0.3521], ["H", "1a", 0.629, 0.7411, 0.1074], ["H", "1a", 0.6403, 0.7769, 0.5637], ["H", "1a", 0.6701, 0.5243, 0.7844], ["H", "1a", 0.6951, 0.1098, 0.7953], ["H", "1a", 0.7217, 0.6901, 0.7689], ["H", "1a", 0.7237, 0.7408, 0.3211], ["H", "1a", 0.7245, 0.0526, 0.6949], ["H", "1a", 0.7926, 0.4948, 0.528], ["H", "1a", 0.7959, 0.2567, 0.9971], ["H", "1a", 0.8453, 0.1245, 0.3274], ["H", "1a", 0.8449, 0.2017, 0.4194], ["H", "1a", 0.9421, 0.6237, 0.3276], ["H", "1a", 0.9444, 0.7467, 0.2355], ["H", "1a", 0.9824, 0.0901, 0.1258], ["H", "1a", 0.9945, 0.5895, 0.6559], ["O", "1a", 0.0081, 0.3078, 0.6687], ["O", "1a", 0.2288, 0.7827, 0.5434], ["O", "1a", 0.5612, 0.388, 0.1131], ["O", "1a", 0.7708, 0.9792, 0.9815], ["O", "1a", 0.862, 0.5083, 0.1833], ["O", "1a", 0.929, 0.9377, 0.4721], ["N", "1a", 0.2005, 0.9248, 0.9697], ["N", "1a", 0.5796, 0.2489, 0.6821], ["N", "1a", 0.7936, 0.7431, 0.5755], ["N", "1a", 0.9987, 0.3625, 0.0822]]}}, "values": {"formation_energy_eV_per_atom": -0.341, "energy_above_hull_meV_per_atom": 94, "cohesive_energy_eV_per_atom": 4.4, "band_gap_eV": 5.38, "gap_is_direct": false, "least_direct_gap_eV": 5.39, "density_g_per_cm3": 1.24, "volume_Å3_per_atom": 8.25, "magnetic_order": "none", "covalent_groups_of_non_metals_per_formula_unit": {"C10H20N2O3": 1}, "dimensions_of_bonding": 0, "is_polar": true, "nearest_neighbours_Å": {"H–N": 1.02, "C–H": 1.09, "C–O": 1.23}, "neighbours": {"C1 and C15": "1 O at 1.24 Å, 1 N at 1.34 Å (O–C–N 122 to 123°) and 1 C at 1.51 Å", "C2 and C16": "2 O at 1.23 to 1.35 Å and 1 N at 1.35 to 1.36 Å", "C3 and C14": "2 H at 1.09 Å (109° apart) and 2 C at 1.51 to 1.54 Å (C–C–C 110 to 111°)", "C4 and C13": "1 O at 1.47 to 1.48 Å and 3 C at 1.51 to 1.52 Å", "C5, C7, C8, C9, C10, C12, C18 and C19": "3 H at 1.09 Å and 1 C at 1.51 to 1.52 Å", "C6 and C11": "3 H at 1.09 to 1.10 Å and 1 N at 1.45 Å", "C17 and C20": "1 H at 1.09 Å, 1 N at 1.45 to 1.46 Å and 2 C at 1.52 to 1.54 Å", "H1, H2, H3, H4, H5, H7, H8, H9, H10, H11, H13, H14, H15, H16, H17, H18, H19, H20, H22, H23, H24, H25, H26, H28, H29, H30, H31, H32, H33, H34, H35, H36, H37, H38, H39 and H40": "1 C at 1.09 to 1.10 Å", "H6, H12, H21 and H27": "1 N at 1.02 Å, facing 1 O at 1.88 to 1.98 Å (N–H···O 161 to 165°)", "O1, O2, O3 and O4": "1 C at 1.23 to 1.24 Å", "O5 and O6": "2 C at 1.34 to 1.48 Å (121° apart)", "N1, N2, N3 and N4": "1 H at 1.02 Å and 2 C at 1.34 to 1.46 Å (C–N–C 120 to 123°)"}, "lowest_mixture_of_other_formulas": [{"formula": "NH3·H2O", "space_group": "Pbca", "share_of_atoms": 0.4, "formation_energy_eV_per_atom": -0.675}, {"formula": "CH4", "space_group": "I-43m", "share_of_atoms": 0.286, "formation_energy_eV_per_atom": -0.258, "structure_is_from": "the Materials Project"}, {"formula": "C", "share_of_atoms": 0.229}, {"formula": "H2O", "space_group": "R-3", "share_of_atoms": 0.086, "formation_energy_eV_per_atom": -1.067, "structure_is_from": "the Materials Project"}], "energy_above_that_mixture_meV_per_atom": 94}, "measured": ["The calculation began from the structure of COD 7150415 (Sengupta et al., Organic & biomolecular chemistry, 2006, doi:10.1039/b516088j)."], "notes_on_the_results": {"notes": ["DFT reaches this structure both by itself and after a learned potential has taken the relaxation's first steps. No distortion of lower symmetry was looked for, except any that an order of spins or orbitals brings, so the crystal may be unstable against one.", "The crystal's relaxation moved far from the starting structure.", "Its volume ends 12% smaller and its cell's c ends 11% shorter than in the measured structure from which it began. The calculation leaves out thermal and zero-point expansion.", "The strongest bonds, judged by their lengths, form separate C₁₀H₂₀O₃N₂ groups, and the shortest contact between those is H–O at 1.88 Å. Between atoms other than H it is O–N at 2.86 Å.", "No moments survive from a start with parallel spins.", "The band gap is indirect, from the zone-boundary point k = (0, 0, 0.5) to the zone-boundary point k = (0, 0.5, 0.5). The least direct gap lies at the zone-boundary point k = (0, 0.5, 0.5). Here k is in the reciprocal axes of the conventional cell."]}, "run_times": {"relaxation_and_ground_state": ["The learned potential PET-MAD, first guess at the structure, which DFT may not use (70 atoms): 70 s on 4 vCPUs (AMD EPYC).", "r²SCAN+rVV10 single point, 2 runs (70 atoms, spin-polarised): 22 s (16 k-points) and 27 s (20 k-points) on 16 vCPUs (AMD EPYC).", "r²SCAN+rVV10 relaxation, 5 runs (70 atoms): from 12 s (12 k-points, 2 steps) to 52 s (16 k-points, 15 steps) on 16 vCPUs (AMD EPYC), summing to 2.6 min.", "r²SCAN+rVV10 single point with band energies, 2 runs (70 atoms, 20 k-points): 44 s (bands at 59 k-points) and 59 s (bands at 82 k-points) on 16 vCPUs (AMD EPYC).", "Together these used 88 vCPU-minutes."]}}